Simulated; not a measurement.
{"formula": "BaSrCd2F8", "space_group": "I-4", "property": "refractive index and optical absorption", "method": {"name": "r²SCAN by independent particles, moved to HSE06's gap, without excitons, local fields, phonons or spin–orbit coupling", "program": "dft", "known_error": "In our tests on 54 crystals with direct gaps over 1.2 eV, it missed the refractive index measured below the gap by 3% on average, while Abbe numbers were about a quarter too high, and absorption near the edge was often only half the measured."}, "notes": ["The onsets rest on HSE06's gap, which is too narrow in such halides, and leave out excitons, which lower a real edge and so take back part of that error. In our tests on five, that gap lay from 1.5 eV under the measured edge of absorption to 0.3 above it.", "The remaining notes are on the crystal's structure and ground state.", "The gap of a halide in r²SCAN is typically 25 to 35% too narrow, by our tests."], "structure": {"cell": {"a": 5.741, "c": 11.493}, "sites": [["Ba", "2a", 0, 0, 0], ["Sr", "2c", 0, 0.5, 0.25], ["Cd", "2b", 0, 0, 0.5], ["Cd", "2d", 0, 0.5, 0.75], ["F", "8g", 0.2095, 0.2357, 0.3877], ["F", "8g", 0.229, 0.7295, 0.855]], "relaxed_in": "r²SCAN", "starting_structure": "a calculated one from the Alexandria database"}, "values": {"refractive_index_at_long_wavelengths": 1.53, "electronic_permittivity": 2.33, "refractive_index_at_589_nm": 1.54, "refractive_index_at_589_nm_by_polarisation": {"across c": 1.54, "along c": 1.53}, "birefringence_at_long_wavelengths": 0.001, "birefringence_at_589_nm": 0.001, "abbe_number": 78, "onset_of_direct_absorption_at_1_per_μm_eV": 6.82, "onset_above_band_gap_eV": 0.26, "onset_of_direct_absorption_at_10_per_μm_eV": 7.31, "direct_absorption_at_589_nm_per_μm": 0, "efficiency_of_an_ideal_solar_cell_0.5_μm_thick_by_direct_absorption_percent": 0.0}, "ground_state": {"method": "r²SCAN", "program": "dft", "energy_above_hull_meV_per_atom": 49, "magnetic_order": "none"}, "notes_on_the_results": {"notes": ["Every transition is moved up by 1.41 eV, which makes the least direct gap 6.56 eV, as in HSE06. That is also its band gap.", "The transition across r²SCAN's least direct gap, at Γ, is weak: its Kane energy 2|p|²/m is 0.04 eV, as a mean over polarisations (0.00 across c and 0.11 along c). The first transition at that point whose mean Kane energy is 1 eV or more lies 0.35 eV higher.", "Some polarisation reaches 1 per μm at 6.78 eV, and at 6.88 eV all of them do, a spread of 0.10 eV. By axis, it is first reached at 6.78 eV across c and 6.88 eV along c.", "Up to 14 eV, the mean ε₂, smoothed by 0.1 eV, has peaks of 1.1 at 9.2 eV and 2.7 at 12.9 eV."]}, "run_times": {"this_property": ["HSE06 single point with band energies (12 atoms, 32 k-points, bands at 4 k-points): 19 s on 16 vCPUs (Intel Xeon).", "r²SCAN single point with independent-particle optics (12 atoms, 5×5×5 k-mesh, 108 bands, k·p interpolation between the k-points): 73 s on 4 vCPUs (Intel Xeon).", "r²SCAN single point with independent-particle optics (12 atoms, 5×5×5 k-mesh, 1 k-point for the optics, 35 empty bands): 32 s on 4 vCPUs (Intel Xeon).", "Together these used 12 vCPU-minutes."]}}